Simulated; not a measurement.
{"formula": "BaZrO3", "space_group": "Pm-3m", "property": "relaxed structure and formation energy", "method": {"name": "r²SCAN", "program": "dft", "known_error": "On oxides and halides in our tests, it missed measured formation enthalpies by 0.07 eV per atom and volumes by 1% on average. Its competing phases and elements may have used one too. Put on one zero, their energies agreed within 0.13 meV per atom in nine of ten, but about one magnetic run in fifty ended in another state."}, "notes": ["A learned potential took the relaxation's first steps, and DFT finished it. No distortion of lower symmetry was looked for, except any that an order of spins or orbitals brings, so the crystal may be unstable against one.", "The hull is built from a list of measured and predicted phases of these elements, in the same method. Most of those were relaxed by a learned potential and then loosely by DFT, which in a few left the potential's cell as it was.", "In our tests the cohesive energies of 22 transition metals missed by 0.4 eV per atom on average, and a compound carries its elements' errors in proportion.", "The formation energy is relative to bcc Ba, ω-Zr (lower in r²SCAN than its usual form) and O₂ molecules.", "The gap in r²SCAN is typically 20 to 30% too narrow, by our tests."], "values": {"formation_energy_eV_per_atom": -3.596, "energy_above_hull_meV_per_atom": 0, "cohesive_energy_eV_per_atom": 6.85, "band_gap_eV": 3.73, "gap_is_direct": false, "least_direct_gap_eV": 3.96, "density_g_per_cm3": 6.18, "volume_Å3_per_atom": 14.87, "magnetic_order": "none", "dimensions_of_bonding": 3, "is_polar": false, "nearest_neighbours_Å": {"Zr–O": 2.1, "Ba–O": 2.97}, "neighbours": {"Ba": "12 O at 2.97 Å [BaO₁₂ cuboctahedron]", "Zr": "6 O at 2.10 Å [ZrO₆ octahedron]", "O": "2 Zr at 2.10 Å (180° apart) and 4 Ba at 2.97 Å"}, "shortest_distances_of_other_pairs_Å": {"Ba–Zr": 3.64}, "lowest_mixture_of_other_formulas": [{"formula": "Ba4Zr3O10", "space_group": "I4/mmm", "share_of_atoms": 0.85, "formation_energy_eV_per_atom": -3.509, "structure_is_from": "Alexandria"}, {"formula": "ZrO2", "space_group": "P2_1/c", "share_of_atoms": 0.15, "formation_energy_eV_per_atom": -3.742, "structure_is_from": "the Materials Project"}], "energy_above_that_mixture_meV_per_atom": -52}, "measured": ["Measured at an unlisted temperature: a = 4.191 Å (Levin et al., Journal of Solid State Chemistry 175, 170, 2003; COD 1532743). The relaxed volume is 1.0% larger.", "The measured enthalpy of formation is −3.689 eV per atom, at room temperature, taken here to be of the form with space group Pm-3m (quoted by Friedrich et al., arXiv:1811.08952, 2018).", "The measured optical gap is 4.76 eV, assuming an indirect gap, at an unstated temperature, from a Tauc plot of transmission, on a single crystal, taken here to be of the form with space group Pm-3m (Xin et al., CrystEngComm, 2019).", "The measured isotropic shear modulus is 97.2 GPa, at 298 K, on a 96% dense polycrystal (Goretta et al., Physica C: Superconductivity, 1998).", "The measured isotropic Young's modulus is 240.5 GPa, at 298 K, on a 96% dense polycrystal (Goretta et al., Physica C: Superconductivity, 1998).", "The measured isotropic Poisson's ratio is 0.237, at 298 K, on a 96% dense polycrystal (Goretta et al., Physica C: Superconductivity, 1998).", "The measured Debye temperature is 544 K, by ultrasonic pulse echo (quoted by Knight, Journal of Materials Science, 2020).", "The measured melting point is 2923 K (assessed by Kracek, U.S. Geological Survey Bulletin 1144-D, 1963).", "The measured heat capacity is 21.4 J/(K·mol of atoms), at 298 K, by adiabatic calorimetry (Ahrens and Maier, Thermochimica Acta, 2006).", "The measured standard entropy is 25.1 J/(K·mol of atoms), at 298 K, by adiabatic calorimetry (Ahrens and Maier, Thermochimica Acta, 2006).", "The measured mean linear thermal expansion is 7.13 × 10⁻⁶/K, from 295 to 1,150 K, by x-ray diffraction, on a powder (Jacob and Waseda, Metallurgical and Materials Transactions B, 1995).", "The measured thermal conductivity of the lattice is 7.5 W/(m K), at 300 K, by the flash method, on a single crystal (Tachibana et al., Applied Physics Express, 2024).", "The measured highest infrared-active phonon that isn't an LO mode is 516 cm⁻¹, at room temperature, by infrared reflectivity, on a single crystal (Gim et al., arXiv:2206.14042, 2022).", "The measured static permittivity is 36, by dielectric measurements, on a polycrystal (Levin et al., Journal of Solid State Chemistry, 2003).", "The measured isotropic chemical shift of its O atoms is 376 ppm, relative to liquid water (quoted by de Wijs et al., arXiv:1609.03770, 2016).", "A measured enthalpy of formation is usually for about 298 K, and from the elements in their standard states. It includes zero-point motion and the heat that the compound and its elements take up from 0 K, which a calculated formation energy leaves out.", "Measured: band gap 5.0 eV (perovskite, powder, optical spectroscopy).", "Measured: band gap 5.1 eV (powder, UV-vis diffuse reflectance).", "Measured: band gap 5.3 eV (cubic perovskite).", "Measured: density 6.26 g/cm³ (pycnometry).", "Measured: density 6.26 g/cm³ (cubic, theoretical (X-ray) density).", "Measured: density 6.26 g/cm³ (cubic, theoretical density).", "Measured: formation enthalpy -1780 kJ/mol (cubic perovskite, powder, 298.15 K, emf third-law analysis combined with binary oxide data).", "Measured: formation enthalpy -1769 kJ/mol, or -3.6669 eV/atom (cubic, 298 K).", "Measured: formation enthalpy -423.2 kcal/mol (298 K).", "Measured: smallest direct gap 4.86 eV (cubic perovskite, UV-visible transmittance).", "Measured: smallest direct gap 4.89 eV (cubic perovskite, UV-visible transmittance).", "Measured: volume 14.73 Å³/atom (diffraction)."], "structure": {"cell": {"a": 4.205}, "sites": [["Ba", "1a", 0, 0, 0], ["Zr", "1b", 0.5, 0.5, 0.5], ["O", "3c", 0, 0.5, 0.5]], "relaxed_in": "r²SCAN", "before_relaxation": {"source": "a measured one from the Crystallography Open Database", "space_group": "Pm-3m", "cell": {"a": 4.191}, "sites": [["Ba", "1a", 0, 0, 0], ["Zr", "1b", 0.5, 0.5, 0.5], ["O", "3c", 0, 0.5, 0.5]]}}, "notes_on_the_results": {"notes": ["Through its 12 O, Ba shares faces with 6 Ba and 8 Zr, and corners with 12 Ba. Through its 6 O, Zr shares faces with 8 Ba, and corners with 6 Zr (Zr–O–Zr 180°).", "Another structure of this formula, one from the Materials Project in space group I4/mcm, is level with the crystal, and has nearly the same volume.", "The relaxed crystal is itself among the listed phases, one from the Materials Project, and the Materials Project or the COD lists a sample in its space group.", "No moments survive from a start with parallel spins.", "The band gap is indirect, from R to Γ. The least direct gap lies at Γ."]}, "run_times": {"relaxation_and_ground_state": ["r²SCAN single point, 2 runs (5 atoms): 3 s (500 k-points) and 4 s (128 k-points, spin-polarised) on 4 vCPUs (AMD EPYC).", "r²SCAN relaxation (5 atoms, 128 k-points, 4 steps): 3 s on 4 vCPUs (AMD EPYC).", "r²SCAN single point with band energies, 2 runs (5 atoms, 128 k-points): 2 s (bands at 4 k-points) and 9 s (bands at 49 k-points) on 4 vCPUs.", "Together these used 84 vCPU-seconds."]}}